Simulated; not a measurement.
{"formula": "Fr4PoS", "space_group": "P4/mmm", "property": "electric field gradients and quadrupole couplings", "method": {"name": "r²SCAN+rVV10", "program": "dft", "known_error": "In our tests on 74 crystals, 83 quadrupole couplings of various elements lay typically 10% from the measured ones, and within 25% four times in five, though small ones can be far off."}, "notes": ["The gradients are for atoms at rest. Vzz is the tensor's principal value of largest size. A coupling is the size of eQVzz/h, for the isotope's tabulated quadrupole moment Q (Stone, IAEA, INDC(NDS)-0833, 2021).", "Spin–orbit coupling is left out, which can move the gradients at and beside Po. In our tests it moved some heavy elements' by next to nothing, and Bi's in Bi₂Se₃ by over half.", "We haven't compared a gradient at Fr and Po with measurement, so the known error doesn't cover it.", "The remaining notes are on the crystal's structure and ground state.", "Nearly all the compounds of Fr and Po from which the hull is built are copies of like elements' compounds, so a missing competing phase is likelier than usual.", "Without spin–orbit coupling, the gap in r²SCAN+rVV10 of a compound of Pb, Bi or Po can be far wider than the real one, as it is in PbTe and Bi₂Te₃.", "With spin–orbit coupling a gap in r²SCAN+rVV10 is usually too narrow, so it needn't be nearer the real one than the gap without."], "values": {"sites": {"Fr": {"Vzz_1e21_V_per_m2": 10.4, "asymmetry": 0.3}, "Po": {"Vzz_1e21_V_per_m2": 5.15, "asymmetry": 0.0}, "S": {"Vzz_1e21_V_per_m2": -0.4, "asymmetry": 0.0, "Vzz_axis": "along c", "isotope": "33S", "quadrupole_coupling_size_MHz": 0.672, "highest_NQR_line_MHz": 0.336}}}, "structure": {"cell": {"a": 6.067, "c": 8.925}, "sites": [["Fr", "4i", 0, 0.5, 0.2737], ["Po", "1a", 0, 0, 0], ["S", "1d", 0.5, 0.5, 0.5]], "relaxed_in": "r²SCAN+rVV10", "starting_structure": "a guess, made by putting other elements into another crystal's structure, with its cell estimated from like compounds, by learned potentials and a fit to DFT's volumes"}, "ground_state": {"method": "r²SCAN+rVV10", "program": "dft", "energy_above_hull_meV_per_atom": 44, "magnetic_order": "none"}, "notes_on_the_results": {"notes": ["By Löwdin's projections, S's p orbital along the axis of Vzz holds 1.81 electrons, and the two across it 1.80 each on average. These counts move charge from anions to cations, so they compare only between sites with like neighbours, and to about 0.03 electron. In our tests an imbalance of under 0.2 electron followed the gradient poorly."]}, "run_times": {"this_property": ["r²SCAN+rVV10 single point with electric field gradients (6 atoms, 108 k-points): 27 s on 4 vCPUs (Intel Xeon).", "r²SCAN+rVV10 single point (6 atoms, 108 k-points): 35 s on 4 vCPUs (Intel Xeon).", "Together these used 4.1 vCPU-minutes."]}}